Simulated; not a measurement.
{"formula": "GdAuSnTe3", "space_group": "Cmcm", "property": "magnetic ground state among collinear orders", "method": {"name": "r²SCAN+rVV10", "program": "dft", "known_error": "On compounds whose moments are Gd's in our tests, it told rightly whether a magnet has a net moment or is an antiferromagnet in 74 of 88, and gave a net moment to 14 of the 68 antiferromagnets. Its competing phases and elements may have used any of our builds. Put on one zero, their energies agreed within 0.13 meV per atom in nine of ten, but about one magnetic run in fifty ended in another state."}, "notes": ["The moments are spins alone, and a site's is that within a sphere whose radius is about 0.4 of its atom's shortest bond.", "The values with spin–orbit coupling rest on a further run, with no atom moved and the spins started along c. All the others leave it out.", "Without spin–orbit coupling, a narrow gap in r²SCAN+rVV10 of a compound of Sb, Te, Hg or Tl can be too wide as well as too narrow."], "caution": "Some of these results are doubtful; see the notes after them.", "structure": {"cell": {"a": 4.265, "b": 14.682, "c": 11.112}, "sites": [["Gd", "4a", 0, 0, 0], ["Au", "4c", 0, 0.4728, 0.25], ["Sn", "4c", 0, 0.7762, 0.25], ["Te", "4c", 0, 0.0963, 0.25], ["Te", "8f", 0, 0.3512, 0.0592]], "relaxed_in": "r²SCAN+rVV10", "starting_structure": "a calculated one from the Open Quantum Materials Database"}, "values": {"magnetic_order": "antiferromagnetic", "kind_of_order_is_decided_in_this_method": false, "net_moment_μB_per_formula_unit": 0.0, "site_moments_μB": {"Gd": [7.03, -7.03]}, "with_spin_orbit": {"sizes_of_spin_moments_μB": {"Gd": 7.01}}, "without_it_on_the_same_k_points": {"sizes_of_spin_moments_μB": {"Gd": 7.03}}, "list_of_orders": [{"order": "the ground state's order (spins opposed in none of the Gd–Gd pairs at 4.27 Å, none at 5.56 Å and all at 7.64 Å)", "energy_meV_per_magnetic_atom": -0.4}, {"order": "spins opposed in none of the Gd–Gd pairs at 4.27 Å, half at 5.56 Å and all at 7.64 Å", "energy_meV_per_magnetic_atom": -0.3}, {"order": "parallel spins", "energy_meV_per_magnetic_atom": 0}, {"order": "spins opposed in none of the Gd–Gd pairs at 4.27 Å, half at 5.56 Å and none at 7.64 Å", "energy_meV_per_magnetic_atom": 0.1}, {"order": "spins opposed in all of the Gd–Gd pairs at 4.27 Å, none at 5.56 Å and half at 7.64 Å", "energy_meV_per_magnetic_atom": 0.4}]}, "ground_state": {"method": "r²SCAN+rVV10", "program": "dft", "energy_above_hull_meV_per_atom": 60}, "notes_on_the_results": {"notes": ["By their coarse meshes of k-points, the list's energies can be several meV off.", "The lowest orders that were compared lie within 1 meV per magnetic atom of each other, so in this method the crystal would order only below about 10 K, if at all, unless other pairs of spins couple more strongly.", "The magnetic order is undecided, since the lowest states are too close to rank with confidence. One of them has a net moment of 7.0 μB per formula unit, and the values are for another. Spins are parallel out to 7.00 Å, and opposed in all of the Gd–Gd pairs at 7.64 Å and in none at 8.53 Å. The spins form alternating (010) layers, 7.3 Å apart.", "This is the lowest state found from nine collinear starts. The list's distances and energies, per Gd, are from rougher runs with fewer k-points, on the structure relaxed from parallel spins. With the full k-points, and relaxed only where that promised a gain, this state lies 0.6 meV per Gd below parallel spins. Relaxing this order promised next to no gain, so its structure is the one to which the parallel start relaxed. The list leaves out further states, from +0.3 up."]}}